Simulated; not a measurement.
{"formula": "LiGaW2O8", "space_group": "P2/c", "property": "Seebeck coefficient against doping and temperature", "of": {"carriers": "holes"}, "method": {"name": "Boltzmann equation at a constant relaxation time, on HSE06's bands with spin–orbit coupling, as our own script fitted them to its levels and r²SCAN's", "program": "The DFT code and BoltzTraP2 26.3.1", "known_error": "In our only tests with gaps over 1 eV in r²SCAN, on three oxides and TiCoSb, whose gaps reach 2.2 eV, it fell short of all 14 measured coefficients, typically by a third. Our checks add no k-points between the lines that a note describes, so a value can occasionally be off by several times what they show, above all where many bands cross near an edge, as in a supercell."}, "notes": ["Each mass is that of one parabolic band with as many holes and the same conductivity or Seebeck coefficient.", "The values without an axis are for grains of all orientations side by side. In so low a symmetry the axes are the conductivity's principal ones, which are found anew at each doping and temperature.", "While one sign of carrier conducts, the coefficient depends on how the relaxation time changes with energy, and not on its length. The second set of values has scattering in proportion to the density of states, which in doped crystals missed measurements by more, nearly always falling short, and sometimes had the wrong sign.", "Doping only moves the Fermi level in the static crystal's bands, which is crude at 10²¹ per cm³. Phonon drag and polarons are left out, and whether the crystal can be so doped or so heated isn't calculated.", "The remaining notes are on the crystal's structure and ground state.", "A real form can lie above another if it is made at high pressure or temperature. DFT can also misrank two forms, as r²SCAN puts rutile above anatase, and hcp Co above bcc.", "In a wide-gap oxide of Ti, V, Nb, Ta, Mo or W, the gap in r²SCAN is typically 0 to 15% below the measured edge of absorption, by our tests."], "caution": "Some of these results are doubtful; see the notes after them.", "values": {"net_doping_per_cm3": [1e+18, 1e+19, 1e+20, 1e+21], "seebeck_coefficient_microvolt_per_K": {"300 K": [759, 561, 366, 184], "600 K": [834, 635, 437, 240], "900 K": [868, 669, 471, 273]}, "seebeck_coefficient_with_scattering_by_density_of_states_microvolt_per_K": {"300 K": [657, 459, 264, 97], "600 K": [773, 575, 377, 188], "900 K": [830, 632, 434, 240]}, "seebeck_coefficient_by_axis_microvolt_per_K": {"best conducting": {"300 K": [750, 552, 357, 179], "600 K": [831, 633, 435, 239], "900 K": [865, 667, 469, 270]}, "second": {"300 K": [791, 593, 396, 206], "600 K": [843, 644, 446, 246], "900 K": [870, 672, 473, 274]}, "third": {"300 K": [740, 542, 346, 164], "600 K": [825, 627, 429, 234], "900 K": [868, 670, 472, 275]}}, "conductivity_over_relaxation_time_1e18_per_ohm_m_s": {"300 K": [0.0067, 0.067, 0.66, 5.8], "600 K": [0.0043, 0.043, 0.42, 4.0], "900 K": [0.0032, 0.032, 0.32, 3.0]}, "conductivity_over_relaxation_time_by_axis_1e18_per_ohm_m_s": {"best conducting": {"300 K": [0.0096, 0.096, 0.94, 8.0], "600 K": [0.0058, 0.058, 0.58, 5.4], "900 K": [0.0043, 0.043, 0.43, 4.1]}, "second": {"300 K": [0.0057, 0.057, 0.57, 5.5], "600 K": [0.0043, 0.043, 0.42, 4.1], "900 K": [0.0033, 0.033, 0.32, 3.1]}, "third": {"300 K": [0.0048, 0.048, 0.47, 3.8], "600 K": [0.0027, 0.027, 0.27, 2.5], "900 K": [0.002, 0.02, 0.2, 1.9]}}, "fermi_level_below_the_valence_band_top_eV": {"300 K": [-0.16, -0.1, -0.04, 0.03], "600 K": [-0.39, -0.27, -0.15, -0.03], "900 K": [-0.64, -0.46, -0.28, -0.1]}, "conductivity_mass_in_electron_masses": {"300 K": [4.2, 4.2, 4.3, 4.9], "600 K": [6.6, 6.6, 6.7, 7.1], "900 K": [8.9, 8.9, 8.9, 9.3]}, "seebeck_mass_in_electron_masses": {"300 K": [7.8, 7.9, 7.9, 8.4], "600 K": [7.0, 7.0, 7.0, 6.8], "900 K": [6.0, 6.0, 6.0, 5.9]}, "highest_power_factor_over_relaxation_time_1e10_W_per_m_K2_s": {"300 K": 20, "600 K": 23, "900 K": 23}, "doping_at_that_power_factor_per_cm3": {"300 K": 1e+21, "600 K": 1e+21, "900 K": 1e+21}, "seebeck_coefficient_at_that_power_factor_microvolt_per_K": {"300 K": 184, "600 K": 240, "900 K": 273}, "gap_of_these_bands_eV": 4.7}, "structure": {"cell": {"a": 9.3, "b": 5.665, "c": 4.884, "beta": 90.41}, "sites": [["Li", "2e", 0, 0.16, 0.25], ["Ga", "2f", 0.5, 0.1681, 0.25], ["W", "4g", 0.2498, 0.316, 0.7429], ["O", "4g", 0.1278, 0.1203, 0.6007], ["O", "4g", 0.1524, 0.4005, 0.0589], ["O", "4g", 0.3698, 0.3799, 0.426], ["O", "4g", 0.3861, 0.1186, 0.9105]], "relaxed_in": "r²SCAN", "starting_structure": "a calculated one from the Materials Project"}, "ground_state": {"method": "r²SCAN", "program": "dft", "energy_above_hull_meV_per_atom": 7, "magnetic_order": "none"}, "notes_on_the_results": {"notes": ["The bands are r²SCAN's, corrected by a fit to HSE06's own levels at 50 k-points. Near the edges the fit misses a point that is left out of it by about 9 meV, on average.", "The bands have a gap of 4.70 eV, against a gap of 3.61 eV in r²SCAN with spin–orbit coupling.", "Within 0.3 eV of their top, the valence bands have maxima at a point near k = (0.46, 0, 0.24) (2 valleys), at the zone-boundary point k = (0, 0.5, 0) (one valley, 0.04 eV lower), at a point near k = (0.44, 0.49, 0.39) (2 valleys, 0.05 eV lower) and at Γ (one valley, 0.13 eV lower). Here k is in the reciprocal axes of the conventional cell. Valleys with a barrier of under 15 meV between them count as one. Where two bands cross, the interpolation can make the crossing look like a valley.", "The sums count the calculated bands' states within 1.2 eV of the band edges, with BoltzTraP2's limit on the Fermi function's argument (fd._FD_XMAX) set to 60. For the second set, our script finds the mean squared velocity at each energy in bins of 0.005 meV, on up to eight randomly shifted k-meshes.", "BoltzTraP2 interpolated the bands from 619 k-points that symmetry leaves distinct, and misses further points near the edges by about 1 meV. The crystal's lattice planes lie up to 9.3 Å apart, so each k-point near a band edge was put on a line of 12 across the zone, at right angles to those planes. As a check, the sums were repeated with lines of half as many, and with a Fourier series that is smoother from one line to the next, each time with other random shifts. That changes the given tables of Seebeck coefficients and conductivities by 2% or less, with a coefficient's size taken as at least 86 μV/K and at most 500.", "The highest power factor is sought among the dopings of 10¹⁷ to 10²¹ per cm³ that give the coefficient the carriers' own sign, and leave the Fermi level within 0.5 eV of the gap. At 300, 600 and 900 K it is still rising at one of those limits.", "The remaining notes are on the crystal's structure and ground state.", "The crystal lies 7 meV per atom above another structure of this formula, one built by analogy with a form of LiInW₂O₈, in space group C2/c."]}, "run_times": {"this_property": ["r²SCAN+SOC single point with band energies, 6 runs (24 atoms, 36 k-points): from 14 s (bands at 8 k-points) to 36 s (bands at 63 k-points) on 16 vCPUs (AMD EPYC), summing to 2.6 min.", "Gaussian-process model of a hybrid's correction to the bands, 4 runs: 1 to 4 s each on 4 vCPUs (Intel Xeon), summing to 9 s.", "HSE06+SOC single point with band energies, 6 runs (24 atoms, 18 k-points, light settings): from 49 s to 70 s (both of those: bands at 9 k-points) on 32 vCPUs, summing to 5.7 min.", "r²SCAN+SOC single point with band energies, 6 runs (24 atoms, 36 k-points, bands at 75 k-points): 78 s to 2.1 min each on 16 vCPUs (Intel Xeon), summing to 9.3 min.", "BoltzTraP2, band interpolation and Boltzmann transport, 3 runs (24 atoms, 21 bands): from 26 s (619 irreducible k-points) to 35 s (325 irreducible k-points) on 4 vCPUs (AMD EPYC), summing to 96 s.", "BoltzTraP2, band interpolation and search for valleys (24 atoms, 21 bands, 175 irreducible k-points): 4 s on 4 vCPUs (AMD EPYC).", "Together these used 6.3 vCPU-hours."]}}